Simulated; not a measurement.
{"formula": "Cs2Hg3S4", "space_group": "Ibam", "property": "relaxed structure and ground state", "method": {"name": "RPBE", "program": "dft", "in_general": "The crystal is relaxed with density functional theory in a plane-wave PAW code, using RPBE, a GGA functional, with spin. DFT starts from a learned potential's guess (PET-MAD or PET-OMat) where that lies near the starting structure, and from the starting structure too where the guess goes far. A few collinear magnetic orders are tried wherever a moment survives, and the relaxation keeps the starting symmetry unless such an order lowers it. All this is at 0 K, for perfectly ordered crystals, without zero-point energy, spin–orbit coupling, a Hubbard U or long-range dispersion forces."}, "values": {"volume_Å3_per_atom": 35.06, "density_g_per_cm3": 5.24, "formation_energy_eV_per_atom": -0.469, "band_gap_eV": 1.81, "least_direct_gap_eV": 1.89, "magnetic_order": "none"}, "structure": {"cell": {"a": 6.58, "b": 12.723, "c": 15.076}, "sites": [["Cs", "8j", 0.2413, 0.3755, 0], ["Hg", "4a", 0, 0, 0.25], ["Hg", "8g", 0, 0.3596, 0.25], ["S", "16k", 0.2304, 0.1228, 0.1461]], "relaxed_in": "RPBE", "starting_structure": "a measured one from the Crystallography Open Database", "before_relaxation": {"space_group": "Ibam", "cell": {"a": 6.278, "b": 11.601, "c": 14.431}, "sites": [["Cs", "8j", 0.2418, 0.3788, 0], ["Hg", "4a", 0, 0, 0.25], ["Hg", "8g", 0, 0.3402, 0.25], ["S", "16k", 0.2205, 0.1316, 0.143]]}}, "measured": ["Measured at 293 K: a = 6.278 Å, b = 11.601 Å and c = 14.431 Å (Islam et al., Chemistry of Materials, 2014; COD 4002165). The relaxed volume is 20.1% larger. In the measured cell, the relaxed fractional coordinates put every atom within 0.23 Å of its measured place."], "notes_on_the_results": {"notes": ["Relaxed Cs₂Hg₃S₄: space group Ibam, 18 atoms in the primitive cell, 35.06 Å³ per atom, 5.24 g/cm³", "Neighbours: Cs has 8 S (2 at 3.85, 4 at 3.90 and 2 at 4.02 Å) [CsS₈ cube]. Hg1 has 4 S at 2.68 Å [HgS₄ tetrahedron]. Hg2 has 2 S at 2.38 Å (169° apart). S has 2 Hg at 2.38 and 2.68 Å (95° apart) and 4 Cs (1 at 3.85, 2 at 3.90 and 1 at 4.02 Å). The shortest Hg–Hg distance is 3.57 Å.", "Formation energy: −0.469 eV per atom, from bcc Cs (space group Im-3m), fcc Hg (space group Fm-3m, not its usual form) and orthorhombic S₈ (space group Fddd).", "Magnetism: no moments survive from a start with parallel spins.", "Band gap (RPBE): 1.81 eV, indirect, from the zone-boundary point k = (0.5, 0.5, 0) to Γ. The least direct gap is 1.89 eV, at Γ. Here k is in the reciprocal axes of the conventional cell."]}, "run_times": {"this_calculation": ["RPBE single point (18 atoms, 24 k-points, spin-polarised): 21 s on 4 vCPUs (AMD EPYC).", "RPBE relaxation, 2 runs (18 atoms, 24 k-points): 25 s (4 steps) and 27 s (7 steps) on 4 vCPUs (AMD EPYC).", "RPBE relaxation (18 atoms, 72 k-points, 2 steps): 8 s on 16 vCPUs (AMD EPYC).", "RPBE single point with band energies (18 atoms, 24 k-points, bands at 31 k-points): 6 s on 16 vCPUs (AMD EPYC).", "RPBE single point with band energies (18 atoms, 24 k-points, bands at 9 k-points): 13 s on 4 vCPUs (AMD EPYC).", "Together these used 9.5 vCPU-minutes."]}}